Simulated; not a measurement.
{"formula": "YIrB4", "space_group": "Cmmm", "property": "electric field gradients and quadrupole couplings", "method": {"name": "r²SCAN", "program": "dft", "known_error": "These runs use's own PAW data, which differ from the ground state's."}, "notes": ["The gradients are for atoms at rest. Vzz is the tensor's principal value of largest size. A coupling is the size of eQVzz/h, for the isotope's tabulated quadrupole moment Q (Stone, IAEA, INDC(NDS)-0833, 2021). A site's number counts its element's sites in the structure's order.", "Spin–orbit coupling is left out, which can move the gradients at and beside Ir. In our tests it moved some heavy elements' by next to nothing, and Bi's in Bi₂Se₃ by over half."], "caution": "Some of these results are doubtful; see the notes after them.", "values": {"sites": {"Y": {"Vzz_1e21_V_per_m2": 1.19, "asymmetry": 0.18}, "Ir": {"Vzz_1e21_V_per_m2": 3.3, "asymmetry": 0.35, "Vzz_axis": "along a", "isotope": "191Ir", "quadrupole_coupling_size_MHz": 65.2, "highest_NQR_line_MHz": 33.2}, "B1": {"Vzz_1e21_V_per_m2": -0.69, "asymmetry": 0.62, "isotope": "11B", "quadrupole_coupling_size_MHz": 0.677, "highest_NQR_line_MHz": 0.359}, "B2": {"Vzz_1e21_V_per_m2": 1.5, "asymmetry": 0.47, "isotope": "11B", "quadrupole_coupling_size_MHz": 1.47, "highest_NQR_line_MHz": 0.762}, "B3": {"Vzz_1e21_V_per_m2": -0.82, "asymmetry": 0.8, "isotope": "11B", "quadrupole_coupling_size_MHz": 0.8, "highest_NQR_line_MHz": 0.441}}}, "structure": {"cell": {"a": 7.379, "b": 9.382, "c": 3.555}, "sites": [["Y", "4i", 0, 0.2024, 0], ["Ir", "4g", 0.3071, 0, 0], ["B", "4h", 0.1211, 0, 0.5], ["B", "4j", 0, 0.4087, 0.5], ["B", "8q", 0.2202, 0.3416, 0.5]], "relaxed_in": "r²SCAN", "starting_structure": "a calculated one, made by putting other elements into a structure from the Materials Project or the Crystallography Open Database and relaxing it with the learned potential PET-OMat"}, "ground_state": {"method": "r²SCAN", "program": "dft", "energy_above_hull_meV_per_atom": 49, "magnetic_order": "none"}, "notes_on_the_results": {"notes": ["By Löwdin's projections in the DFT code, Ir's d orbitals hold 7.70 electrons, and dxy + dx²−y² − (dxz + dyz)/2 − dz² is −0.15, with z along the axis of Vzz. These counts move charge from anions to cations, so they compare only between sites with like neighbours, and to about 0.03 electron. A positive imbalance makes Vzz more positive, but uneven p orbitals, which aren't counted, often outweigh it.", "The gradient at Ir is less sure than the known error says.", "At Y, B1, B2 and B3, a coarser mesh of k-points may change the gradient by up to a quarter, or by 0.04 × 10²¹ V/m² where it is small.", "Where the asymmetry is near 1, Vzz's sign and axis say little.", "The remaining notes are on the crystal's structure and ground state.", "The crystal lies 49 meV per atom above another structure of this formula, one built by analogy with a form of YNiB₄, in space group I4/mmm."]}, "run_times": {"this_property": ["r²SCAN single point with electric field gradients (12 atoms, 1,458 k-points): 47 s on 4 vCPUs (Intel Xeon).", "r²SCAN single point with electric field gradients on a coarser k-mesh as a check (12 atoms, 686 k-points): 29 s on 4 vCPUs (Intel Xeon).", "r²SCAN single point (12 atoms, 686 k-points): 23 s on 4 vCPUs (AMD EPYC).", "Together these used 6.6 vCPU-minutes."]}}